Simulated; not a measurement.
{"formula": "Na2ReCl6", "space_group": "R-3", "property": "electric field gradients and quadrupole couplings", "method": {"name": "r²SCAN+rVV10", "program": "dft", "known_error": "In our tests on 74 crystals, none a known magnet or with a U, 83 quadrupole couplings lay typically 10% from the measured ones, but small ones can be far off, and in four salts with nearly degenerate d orbitals Fe's Mössbauer splittings were mostly 1.6 to 3 times too large."}, "notes": ["The gradients are for atoms at rest. Vzz is the tensor's principal value of largest size. A coupling is the size of eQVzz/h, for the isotope's tabulated quadrupole moment Q (Stone, IAEA, INDC(NDS)-0833, 2021). The gradients are calculated with harder PAW data than usual, which can change the gradients at elements other than Re by about a tenth.", "Spin–orbit coupling is left out, which can move the gradients at and beside Re. In our tests it moved some heavy elements' by next to nothing, and Bi's in Bi₂Se₃ by over half.", "The gradients are those of the magnetic state, whose order, uneven filling of the orbitals or slight distortion can give a site a gradient or an asymmetry that the structure's symmetry forbids. Where it makes a site's atoms differ, the largest is given. An NQR line leaves out the hyperfine field of that order, which would split it.", "The remaining notes are on the crystal's structure and ground state.", "Without a U, the gap in r²SCAN+rVV10 of a compound with moments on an open d shell can be several times too narrow.", "With spin–orbit coupling a gap in r²SCAN+rVV10 is usually too narrow, so it needn't be nearer the real one than the gap without.", "The magnetic orders were compared without spin–orbit coupling, which is strong on Re, and can change which is lowest.", "r²SCAN+rVV10 can choose the wrong magnetic order, or give one to a crystal that really has none."], "caution": "Some of these results are doubtful; see the notes after them.", "structure": {"cell": {"a": 6.692, "c": 16.717}, "sites": [["Na", "6c", 0, 0, 0.3121], ["Re", "3a", 0, 0, 0], ["Cl", "18f", -0.0361, 0.2695, 0.9183]], "relaxed_in": "r²SCAN+rVV10", "starting_structure": "a calculated one, made by putting other elements into a structure from the Materials Project or the Crystallography Open Database and relaxing it with the learned potential PET-OMat"}, "values": {"sites": {"Na": {"Vzz_1e21_V_per_m2": 0.35, "asymmetry": 0.01, "isotope": "23Na", "quadrupole_coupling_size_MHz": 0.87, "highest_NQR_line_MHz": 0.435}, "Re": {"Vzz_1e21_V_per_m2": -0.23, "asymmetry": 0.97, "isotope": "187Re", "quadrupole_coupling_size_MHz": 10.6, "highest_NQR_line_MHz": 2.82}, "Cl": {"Vzz_1e21_V_per_m2": 14.3, "asymmetry": 0.02, "isotope": "35Cl", "quadrupole_coupling_size_MHz": 28.2, "highest_NQR_line_MHz": 14.1}}}, "ground_state": {"method": "r²SCAN+rVV10", "program": "dft", "energy_above_hull_meV_per_atom": 12, "magnetic_order": "antiferromagnetic"}, "notes_on_the_results": {"notes": ["By Löwdin's projections, Re's d orbitals hold 5.28 electrons, and dxy + dx²−y² − (dxz + dyz)/2 − dz² is 0.00, with z along the axis of Vzz. These counts move charge from anions to cations, so they compare only between sites with like neighbours, and to about 0.03 electron. A positive imbalance makes Vzz more positive, but uneven p orbitals, which aren't counted, often outweigh it.", "Where the asymmetry is near 1, Vzz's sign and axis say little.", "The remaining notes are on the crystal's structure and ground state.", "The crystal lies 12 meV per atom above another structure of this formula, one from Alexandria in space group P2_1/c."]}, "run_times": {"this_property": ["r²SCAN+rVV10 single point with electric field gradients (18 atoms, 108 k-points, spin-polarised, 800 eV cutoff): 98 s on 16 vCPUs (Intel Xeon).", "r²SCAN+rVV10 single point (18 atoms, 108 k-points, spin-polarised): 52 s on 16 vCPUs (Intel Xeon).", "Together these used 40 vCPU-minutes."]}}